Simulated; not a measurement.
{"formula": "HfCo2Ni", "space_group": "P4/mmm", "property": "magnetic ground state among collinear orders", "method": {"name": "r²SCAN", "program": "dft", "known_error": "On metals of V to Ni other than oxides and halides in our tests, it told rightly whether a magnet has a net moment or is an antiferromagnet in 82 of 96, made strong magnets' net moments 14% too large on average, and gave moments to 13 of 22 that have no magnetic order."}, "notes": ["The moments are spins alone, and a site's is that within a sphere whose radius is about 0.4 of its atom's shortest bond.", "The values with spin–orbit coupling rest on a further run, with no atom moved and the spins started along c. All the others leave it out.", "Moments that are too large can reverse the polarisation's sign, as they do in iron.", "r²SCAN puts the magnetic metals Cr, Fe and Co too low in energy beside many of their compounds, so one that has been made can seem unstable, most of all where that element is among its competing phases.", "In our tests r²SCAN made most magnetic metals' net moments too large, a few by over half. A weak moment can be several times too large, and even a large one may not be real."], "caution": "Some of these results are doubtful; see the notes after them.", "values": {"magnetic_order": "ferromagnetic", "kind_of_order_is_decided_in_this_method": true, "net_moment_μB_per_formula_unit": 1.82, "magnetisation_T": 0.42, "site_moments_μB": {"Hf": -0.22, "Co": 1.28, "Ni": -0.04}, "spin_polarisation_at_fermi_level_percent": -89, "with_spin_orbit": {"sizes_of_spin_moments_μB": {"Hf": 0.22, "Co": 1.28}, "net_spin_moment_μB_per_formula_unit": 1.83}, "without_it_on_the_same_k_points": {"sizes_of_spin_moments_μB": {"Hf": 0.22, "Co": 1.27}, "net_spin_moment_μB_per_formula_unit": 1.81}, "list_of_orders": [{"order": "parallel spins", "energy_meV_per_magnetic_atom": 0}, {"order": "spins opposed in none of the Co–Co pairs at 2.58 Å, none at 3.65 Å and half at 3.85 Å", "energy_meV_per_magnetic_atom": 21}, {"order": "spins opposed in none of the Co–Co pairs at 2.58 Å, none at 3.65 Å and all at 3.85 Å", "energy_meV_per_magnetic_atom": 46}, {"order": "spins opposed in half of the Co–Co pairs at 2.58 Å, half at 3.65 Å and all at 3.85 Å", "energy_meV_per_magnetic_atom": 106}, {"order": "spins opposed in all of the Co–Co pairs at 2.58 Å, none at 3.65 Å and all at 3.85 Å", "energy_meV_per_magnetic_atom": 218}]}, "structure": {"cell": {"a": 3.649, "c": 3.84}, "sites": [["Hf", "1a", 0, 0, 0], ["Co", "2e", 0, 0.5, 0.5], ["Ni", "1c", 0.5, 0.5, 0]], "relaxed_in": "r²SCAN", "starting_structure": "a calculated one from the Alexandria database"}, "ground_state": {"method": "r²SCAN", "program": "dft", "energy_above_hull_meV_per_atom": 95}, "notes_on_the_results": {"notes": ["By their coarse meshes of k-points, the list's energies can be several meV off.", "The polarisation is averaged over about 0.1 eV, and is negative since it favours the minority spin.", "This is the lowest state found from 11 collinear starts. The list's distances and energies, per Co, are from rougher runs with fewer k-points, on the structure relaxed from parallel spins. With the two compared states relaxed and with the full k-points, the best other state of short period lies 43 meV per Co higher. An order that turns over less often, as with two layers up and two down, lies closer to parallel spins, at +21 meV per Co with the full k-points, but isn't counted as the best other state. The list leaves out further states, from +111 up."]}}